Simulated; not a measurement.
{"formula": "Ba2CaAl2As4", "space_group": "C2/m", "property": "point defect", "of": {"defect": "Mg on Al's site"}, "method": {"name": "HSE06 supercell at one k-point, with the atoms held where r²SCAN+rVV10 left them after a search in PBEsol, and corrected for its size", "program": "VASP 6.6.1, with our DFT code for the band gap and the permittivities, our DFT code for the step to the valence-band top, and pydefect 0.10.1 for the correction", "known_error": "Only two deep acceptors' levels were checked, which were 0.06 and 0.13 eV deeper than measured. Any check of this hybrid's levels against measurement, here or in the notes, used r²SCAN's step from the supercell's highest filled level to the valence-band top. None was repeated with the hybrid's own step, which is used here. That step is calculated in our DFT code, and is taken to be the same in VASP."}, "notes": ["Charges from +1 to −1 were calculated, in a supercell of 54 atoms whose images lie 11.0 Å apart. There, at one mean-value k-point, away from Γ, VASP relaxed eight defect structures with PBEsol, and then, with r²SCAN+rVV10, the best at each charge that the defect held. A relaxation stops, often at its first step in the second functional, once it is predicted to gain under 4 meV more in the first or 8 meV in the second, and that gain is counted. One that runs out of steps may have up to 50 meV left. The size correction (after Kumagai and Oba) uses a static permittivity of 15.1 to 17.9 by axis.", "Only the nearest neighbours are listed, so longer bonds may be left out."], "caution": "Some of these results are doubtful; see the notes after them.", "values": {"host_band_gap_eV": 0.84, "stable_charges": [0, -1], "transition_levels": [{"charges": "0/-1", "above_valence_band_eV": null, "below_conduction_band_eV": null}]}, "structure": {"cell": {"a": 15.914, "b": 4.129, "c": 7.767, "beta": 109.65}, "sites": [["Ba", "4i", 0.1235, 0, 0.5445], ["Ca", "2a", 0, 0, 0], ["Al", "4i", 0.3296, 0, 0.0231], ["As", "4i", 0.2106, 0, 0.181], ["As", "4i", 0.475, 0, 0.2502]], "relaxed_in": "r²SCAN+rVV10", "starting_structure": "a calculated one from the Alexandria database"}, "ground_state": {"method": "r²SCAN+rVV10", "program": "our DFT code", "energy_above_hull_meV_per_atom": 5, "magnetic_order": "none"}, "notes_on_the_results": {"notes": ["VASP then ran HSE06 on three of the defect's structures and on the perfect cell, with the atoms held. Those are the states that were stable in r²SCAN or might become so, and the hybrid hasn't tested any other charge. The valence-band top is the perfect cell's highest level, moved by HSE06's own step from its k-point to the true top, and the gap of 0.8 eV is HSE06's by our DFT code. The step from the perfect cell's highest filled level to the valence-band top is 0.07 eV, by two HSE06 runs in our DFT code on r²SCAN+rVV10's structures: the perfect supercell at its one k-point, and the crystal's own cell on a k-mesh. Having only one k-point shifts that level, usually downwards through the exact exchange, and counting the step from it cancels that error.", "A carrier is widely spread in the hybrid. In so small a cell its exchange with itself and the size correction then make its level too deep, so that isn't settled. In our tests such acceptors came out 0.15 to 0.35 eV deeper than measured.", "As the Fermi level rises through the gap, the defect's charge goes from 0 to −1. (0/−1) isn't settled, and came out 0.22 eV above the valence-band top and 0.61 eV below the conduction-band bottom. No positive state was found to be stable in the gap (though the crossing (+1/0) lies only 0.04 eV inside the valence band).", "Counting from the valence-band top, the study from r²SCAN+rVV10's energies, in the same gap, has (0/−1) at 0.14 eV.", "At a charge of −1, it has 4 As at 2.52 to 2.73 Å, where Al had 4 As at 2.39 to 2.58 Å. At a charge of 0, with one unpaired electron and 65% of the atoms' spin on four As, it has 4 As at 2.54 to 2.72 Å, where Al had 4 As at 2.39 to 2.58 Å.", "At a charge of 0 a carrier has a wide orbital, which in so small a cell gains up to 0.09 eV too much by exchange with itself, so it may be bound that much less.", "The remaining notes are on the crystal's structure and ground state.", "At its size, the gap in r²SCAN+rVV10 is typically 20 to 40% too narrow, by our tests, and can be under half the real one."]}, "run_times": {"this_property": ["Our DFT code, r²SCAN single point, 2 runs (9 atoms): 9 s (48 k-points) and 16 s (160 k-points) on 4 vCPUs (AMD EPYC).", "Our DFT code, r²SCAN single point with band energies (9 atoms, 96 k-points, bands at 178 k-points): 15 s on 16 vCPUs (AMD EPYC).", "Our DFT code, r²SCAN single point with band energies, 2 runs (9 atoms, 96 k-points): 19 s (bands at 32 k-points) and 19 s (bands at 26 k-points) on 4 vCPUs (AMD EPYC).", "Our DFT code, HSE06 single point with band energies (9 atoms, 80 k-points, bands at 2 k-points): 2.4 min on 16 vCPUs (AMD EPYC).", "Our DFT code, r²SCAN single point with band energies (9 atoms, 80 k-points, bands at 4 k-points): 10 s on 4 vCPUs (AMD EPYC).", "Our DFT code, r²SCAN DFPT Γ-point phonons, permittivity and Born charges with their ground state (9 atoms, 160 k-points, further k-points of its own for the field's response): 95 s on 16 vCPUs (AMD EPYC).", "pydefect, finite-size charge corrections, 10 runs: 2 to 3 s each on 4 vCPUs (Intel Xeon), summing to 22 s.", "Our DFT code, HSE06 single point of the perfect supercell for the step to the valence-band top (54 atoms, 1 k-point): 28 s on 16 vCPUs (Intel Xeon).", "Our DFT code, HSE06 single point with band edges for the step to the valence-band top (9 atoms, 112 k-points): 27 s on 16 vCPUs (Intel Xeon).", "Its runs, timed or not, include those on the perfect crystal, and the semilocal search for the defect's structures."]}}